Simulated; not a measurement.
{"formula": "Mn2B", "space_group": "Fddd", "property": "phonon spectrum", "method": {"name": "harmonic phonons by finite displacements in r²SCAN", "program": "The DFT code for the forces and phonopy 4.13 for the interpolation, with our own scripts for the force constants and sums", "known_error": "In our tests on crystals that r²SCAN makes magnetic metals, the highest optical frequency at Γ, without any longitudinal shift, was typically 4% from the measured one and at worst 19% (12 crystals), but it gave a stable ferromagnet (hcp Co) a large imaginary mode in two programs."}, "notes": ["Those differ slightly, which adds to the error of any difference between the runs, and can by itself fail a check.", "The force constants are from frozen waves at 10 distinct wavevectors, on a superlattice that is at least 14 Å across.", "The k-mesh stands for a supercell 43 Å across, and not the 48 or more that we aim at in a metal, to keep within our limits on one calculation's memory and time.", "The electrons are smeared by 0.15 eV, which weakens any anomaly that comes from the Fermi surface.", "The sums over the modes are given whether or not the crystal survives to each temperature, and leave out anharmonicity, thermal expansion, the electrons' part and the spins' part.", "The k-points can move a metal's low modes far: in our tests a denser mesh raised one by half in one metal, and made a large imaginary one real in another.", "An instability that the Fermi surface causes between the calculated wavevectors could be missed, as could a weak one to a uniform strain.", "The Debye temperature is that of a Debye spectrum with the same mean frequency, and can lie far from the usual one, which rests on the sound waves.", "The dispersion's lines are in the reciprocal axes of the conventional cell, and run from Γ up to the wave that doubles the primitive cell. A point with * is interpolated, which is least sure for the lowest branches, and can make a real mode imaginary.", "Wavevectors q are in the reciprocal axes of the conventional cell. After ≡ comes the shortest equivalent one.", "The remaining notes are on the crystal's structure and ground state.", "r²SCAN can give a metal moments that are too large, or that the real one lacks, and can choose the wrong order."], "caution": "Some of these results are doubtful; see the notes after them.", "values": {"has_imaginary_modes": false, "highest_frequency_cm-1": 634, "optical_frequencies_at_gamma_cm-1": [84, 190, 191, 196, 218, 218, 229, 257, 259, 267, 268, 269, 276, 282, 301, 303, 305, 308, 311, 324, 332, 374, 374, 459, 462, 537, 560, 568, 570, 600, 618, 622, 634], "frequencies_at_zone_boundary_cm-1": {"q = (0, 0, 1)": [107, 107, 116, 116, 166, 166, 168, 168, 239, 239, 256, 256, 272, 272, 275, 275, 291, 291, 306, 306, 306, 306, 324, 324, 377, 377, 461, 461, 548, 548, 569, 569, 617, 617, 625, 625], "q = (0, 1, 0)": [173, 173, 185, 185, 224, 224, 234, 234, 237, 237, 252, 252, 259, 259, 270, 270, 283, 283, 313, 313, 316, 316, 322, 322, 440, 440, 463, 463, 564, 564, 571, 571, 605, 605, 622, 622], "q = (1, 0, 0) ≡ (0, 1, 1)": [184, 184, 195, 195, 208, 208, 228, 228, 248, 248, 249, 249, 250, 250, 278, 278, 288, 288, 302, 302, 318, 318, 327, 327, 447, 447, 448, 448, 563, 563, 575, 575, 607, 607, 619, 619], "q = (1/2, 1/2, 1/2)": [186, 189, 191, 199, 206, 212, 220, 228, 238, 242, 249, 254, 254, 262, 264, 285, 295, 299, 300, 311, 319, 322, 323, 357, 419, 446, 456, 470, 561, 571, 572, 588, 592, 610, 615, 617]}, "dispersion_cm-1": {"(ζ, 0, 0)": {"ζ = 0": [0, 0, 0, 84, 190, 191, 196, 218, 218, 229, 257, 259, 267, 268, 269, 276, 282, 301, 303, 305, 308, 311, 324, 332, 374, 374, 459, 462, 537, 560, 568, 570, 600, 618, 622, 634], "ζ = 1/2*": [170, 176, 183, 194, 218, 221, 227, 227, 246, 247, 249, 251, 258, 265, 275, 275, 284, 287, 295, 315, 321, 327, 341, 341, 416, 448, 460, 466, 561, 571, 577, 583, 590, 608, 616, 620], "ζ = 1": [184, 184, 195, 195, 208, 208, 228, 228, 248, 248, 249, 249, 250, 250, 278, 278, 288, 288, 302, 302, 318, 318, 327, 327, 447, 447, 448, 448, 563, 563, 575, 575, 607, 607, 619, 619]}, "(0, ζ, 0)": {"ζ = 0": [0, 0, 0, 84, 190, 191, 196, 218, 218, 229, 257, 259, 267, 268, 269, 276, 282, 301, 303, 305, 308, 311, 324, 332, 374, 374, 459, 462, 537, 560, 568, 570, 600, 618, 622, 634], "ζ = 1/2*": [105, 108, 157, 165, 196, 198, 208, 209, 228, 241, 254, 255, 263, 266, 272, 277, 287, 294, 303, 311, 312, 320, 321, 329, 395, 413, 467, 468, 549, 566, 567, 570, 601, 616, 619, 630], "ζ = 1": [173, 173, 185, 185, 224, 224, 234, 234, 237, 237, 252, 252, 259, 259, 270, 270, 283, 283, 313, 313, 316, 316, 322, 322, 440, 440, 463, 463, 564, 564, 571, 571, 605, 605, 622, 622]}, "(0, 0, ζ)": {"ζ = 0": [0, 0, 0, 84, 190, 191, 196, 218, 218, 229, 257, 259, 267, 268, 269, 276, 282, 301, 303, 305, 308, 311, 324, 332, 374, 374, 459, 462, 537, 560, 568, 570, 600, 618, 622, 634], "ζ = 1/2*": [57, 57, 88, 116, 159, 167, 191, 223, 223, 237, 244, 260, 270, 271, 273, 278, 281, 298, 304, 305, 307, 315, 316, 331, 375, 376, 460, 462, 540, 556, 568, 569, 607, 620, 621, 632], "ζ = 1": [107, 107, 116, 116, 166, 166, 168, 168, 239, 239, 256, 256, 272, 272, 275, 275, 291, 291, 306, 306, 306, 306, 324, 324, 377, 377, 461, 461, 548, 548, 569, 569, 617, 617, 625, 625]}}, "density_of_states": {"bin_width_cm-1": 40, "percent_of_modes": [0, 0, 1, 3, 9, 12, 19, 15, 7, 1, 3, 7, 0, 2, 11, 10]}, "mean_frequency_cm-1": 348, "mean_frequency_by_element_cm-1": {"Mn": 265, "B": 514}, "debye_temperature_of_the_mean_frequency_K": 668, "widest_gap_cm-1": 67, "branch_groups": [{"branches": 24, "range_cm-1": [0, 357], "kinetic_energy_percent": {"Mn": 95}}, {"branches": 4, "range_cm-1": [374, 470], "kinetic_energy_percent": {"B": 83, "Mn": 17}}, {"branches": 8, "range_cm-1": [537, 634], "kinetic_energy_percent": {"B": 94}}], "zero_point_energy_meV_per_atom": 64.8, "vibrational_free_energy_meV_per_atom": {"50 K": 65, "100 K": 64, "200 K": 57, "298 K": 43, "600 K": -37, "1000 K": -199}, "vibrational_entropy_J_per_K_mol_atoms": {"50 K": 0.3, "100 K": 2.7, "200 K": 10.3, "298 K": 17.4, "600 K": 32.6, "1000 K": 44.8}, "isochoric_heat_capacity_J_per_K_mol_atoms": {"50 K": 1.1, "100 K": 6.7, "200 K": 15.4, "298 K": 19.5, "600 K": 23.3, "1000 K": 24.3}, "isochoric_specific_heat_at_298_K_J_per_g_K": 0.485, "mean_on_site_force_constant_N_per_m": {"Mn": 248, "B": 177}, "rms_displacement_along_one_axis_at_298_K_Å": {"Mn": 0.053, "B": 0.071}, "rms_displacement_along_one_axis_at_0_K_Å": {"Mn": 0.036, "B": 0.058}, "rms_displacement_by_axis_at_298_K_Å": {"Mn": {"a": 0.052, "b": 0.052, "c": 0.054}, "B": {"a": 0.068, "b": 0.081, "c": 0.062}}}, "measured": ["Measured on Mn2B (phase not stated): Debye temperature 320 K (calorimetric, low-temperature specific heat).", "Measured on Mn2B (tetragonal, I4/mcm): standard entropy 66.4 J/(mol K) (298 K)."], "structure": {"origin_choice": 2, "cell": {"a": 4.152, "b": 7.274, "c": 14.564}, "sites": [["Mn", "16f", 0.125, 0.2936, 0.125], ["Mn", "16g", 0.125, 0.125, 0.5436], ["B", "16g", 0.125, 0.125, 0.0003]], "relaxed_in": "r²SCAN", "starting_structure": "a calculated one from the Open Quantum Materials Database"}, "ground_state": {"method": "r²SCAN", "program": "dft", "energy_above_hull_meV_per_atom": 37, "magnetic_order": "antiferromagnetic"}, "notes_on_the_results": {"notes": ["The zone's boundary is listed only where a wave doubles the cell. The softest mode there has 93% of its kinetic energy on Mn. Mn moves furthest.", "It's calculated as a metal, without LO–TO splitting, so if the real crystal has a gap, the top of each band of modes may be too low.", "The forces are those of its calculated antiferromagnetic order at 0 K."]}, "run_times": {"this_property": ["r²SCAN single point, 75 runs (spin-polarised): from 30 s (12 atoms, 648 k-points) to 13 min (72 atoms, 108 k-points) on 16 vCPUs (AMD EPYC), summing to 5.6 h.", "r²SCAN single point, 15 runs (72 atoms, 108 k-points, spin-polarised): 1.9 to 2.6 h each on 16 vCPUs (AMD EPYC), summing to 33 h.", "phonopy, phonon spectrum and thermal properties from given force constants (12 atoms): 2 s on 4 vCPUs (AMD EPYC).", "phonopy, phonon density of states from given force constants (12 atoms): 2 s on 4 vCPUs (AMD EPYC).", "phonopy, phonon dispersion from given force constants (12 atoms): 2 s on 4 vCPUs (AMD EPYC).", "Together these used 617 vCPU-hours."]}}